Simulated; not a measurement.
{"formula": "Sc11Zn4In9", "space_group": "Cmmm", "property": "magnetic ground state among collinear orders", "method": {"name": "r²SCAN", "program": "dft", "known_error": "On metals with no moment on V to Ni or in an f shell in our tests, it told rightly whether a magnet has a net moment or is an antiferromagnet in 4 of 7, gave moments to 7 of 18 that have no magnetic order, and made weak magnets' moments several times too large. Its competing phases and elements may have used any of our builds. Put on one zero, their energies agreed within 0.13 meV per atom in nine of ten, but about one magnetic run in fifty ended in another state."}, "notes": ["The moments are spins alone, and a site's is that within a sphere whose radius is about 0.4 of its atom's shortest bond.", "A label such as Sc1 counts that element's sites, in the structure's order."], "caution": "Some of these results are doubtful; see the notes after them.", "values": {"magnetic_order": "antiferromagnetic", "kind_of_order_is_decided_in_this_method": false, "net_moment_μB_per_formula_unit": 0.0, "site_moments_μB": {"Sc1": [0.16, -0.16], "Sc2": [0.2, -0.2], "Sc3": [0.33, -0.33], "Sc4": [0.13, -0.13], "Sc5": [0.17, -0.17, 0.1, -0.1]}, "list_of_orders": [{"order": "spins opposed in all of the Sc5–Sc5 pairs at 3.18 Å, none of the Sc3–Sc5 pairs at 3.30 Å, none of the Sc3–Sc3 pairs at 3.40 Å and all of the Sc2–Sc3 pairs at 5.49 Å (0.2 μB on only 6/11 of the Sc)", "energy_meV_per_magnetic_atom": -2.3}, {"order": "spins opposed in none of the Sc3–Sc3 pairs at 3.40 Å and half of the Sc2–Sc3 pairs at 5.49 Å (0.3 μB on only 4/11 of the Sc)", "energy_meV_per_magnetic_atom": -1.2}, {"order": "parallel spins (0.4 μB on only 2/11 of the Sc)", "energy_meV_per_magnetic_atom": 0}]}, "structure": {"cell": {"a": 14.028, "b": 21.179, "c": 3.392}, "sites": [["Sc", "2a", 0, 0, 0], ["Sc", "4g", 0.3076, 0, 0], ["Sc", "4i", 0, 0.16, 0], ["Sc", "4i", 0, 0.3732, 0], ["Sc", "8p", 0.2341, 0.1756, 0], ["Zn", "8q", 0.154, 0.3983, 0.5], ["In", "2c", 0.5, 0, 0.5], ["In", "8q", 0.1063, 0.2651, 0.5], ["In", "8q", 0.144, 0.0734, 0.5]], "relaxed_in": "r²SCAN", "starting_structure": "a calculated one from the Alexandria database"}, "ground_state": {"method": "r²SCAN", "program": "dft", "energy_above_hull_meV_per_atom": 25}, "notes_on_the_results": {"notes": ["By their coarse meshes of k-points, the list's energies can be several meV off.", "The magnetic order is undecided, since the lowest states are too close to rank with confidence. One of them has a net moment of 0.7 μB per formula unit, and the values are for another. Spins are opposed in all of the Sc5–Sc5 pairs at 3.18 Å and in none of the Sc3–Sc5 pairs at 3.30 Å. DFT often gives a metal weak moments that the real one lacks, so this one's may not be real.", "This is the lowest state found from 15 collinear starts. The list's distances and energies, per magnetic atom, are from rougher runs with fewer k-points, on the structure relaxed from parallel spins. The order that ends lowest has all of Sc5–Sc5 at 3.18 Å, none of Sc3–Sc5 at 3.30 Å, all of Sc1–Sc3 at 3.38 Å, none of Sc3–Sc3 at 3.40 Å and all of Sc2–Sc3 at 5.49 Å opposed. With the two compared states relaxed and with the full k-points, this state lies 2.9 meV per magnetic atom below parallel spins. The list leaves out further states, from +0.2 up. The atoms that count as magnetic here are 6/11 of the Sc."]}}